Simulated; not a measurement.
{"formula": "Zr2InC", "space_group": "P6_3/mmc", "property": "a first look at the mean thermal expansion and, from orthorhombic up, each axis's", "method": {"name": "quasi-harmonic phonons in a learned potential, starting from the crystal as relaxed in r²SCAN", "program": "the learned potential PET-OMat", "settings": {"potential": "PET-OMat"}, "run_in": "PET-OMat", "by_quantity": ["bulk modulus: PET-OMat, Reuss's bound at 300 K, on a structure that the potential relaxed and DFT didn't", "Grüneisen parameter: PET-OMat, quasi-harmonic to first order, on a structure that the potential relaxed and DFT didn't, at 300 K", "heat capacity: PET-OMat, quasi-harmonic to first order, at constant pressure, on a structure that the potential relaxed and DFT didn't, at 300 K", "linear thermal expansion: PET-OMat, quasi-harmonic to first order, on a structure that the potential relaxed and DFT didn't, at 300 K; a mean over directions", "mean linear thermal expansion: PET-OMat, quasi-harmonic to first order, on a structure that the potential relaxed and DFT didn't; a mean over directions"], "in_general": "The potential, not DFT, relaxes the crystal, whose phonons are calculated with it pulled and pushed. Grüneisen's relation gives the expansion, at the volume of 0 K. A potential's phonons can change erratically with strain. Which axis expands most is often wrong. The potential gives the forces and stresses. Our own scripts relax the crystal and take its compliance and force constants by finite differences, phonopy interpolates those, and the scripts sum over the modes.", "caveats": ["This first-order formula was chosen here over the full quasi-harmonic one because it matched measured expansions better, and this crystal may have been among those compared."]}, "structure": {"cell": {"a": 3.363, "c": 15.029}, "sites": [["Zr", "4f", "1/3", "2/3", 0.5824], ["In", "2c", "1/3", "2/3", 0.25], ["C", "2a", 0, 0, 0]], "relaxed_in": "r²SCAN", "starting_structure": "a calculated one from the Materials Project"}, "values": {"mean_linear_thermal_expansion_at_300_K_by_a_learned_potential_in_10⁻⁶/K": 7.6, "mean_linear_thermal_expansion_from_300_to_1000_K_by_a_learned_potential_in_10⁻⁶/K": 8.2, "mean_Grüneisen_parameter_at_300_K_by_a_learned_potential": 1.28, "thermal_pressure_coefficient_at_300_K_by_a_learned_potential_in_MPa/K": 2.46, "Reuss_bulk_modulus_at_300_K_by_a_learned_potential_in_GPa": "106.4 (and 109.3 at 0 K without vibrations)", "heat_capacity_at_constant_pressure_at_300_K_by_a_learned_potential_in_J/(K·mol_of_atoms)": 21.7, "thermal_expansion_along_a_at_300_K_by_a_learned_potential_in_10⁻⁶/K": 12.6, "thermal_expansion_along_b_at_300_K_by_a_learned_potential_in_10⁻⁶/K": 12.6, "thermal_expansion_along_c_at_300_K_by_a_learned_potential_in_10⁻⁶/K": -2.3}, "notes_on_the_results": {"notes": ["Thermal expansion, quasi-harmonic to first order, in the learned potential PET-OMat, which learned PBE. The potential itself relaxed the crystal, to 18.51 Å³ per atom, and every value here is for that structure, which DFT didn't relax. The phonons are on a dense mesh, with the crystal pulled and pushed a little. The axes are those of its cell in P6_3/mmc, with a = 3.37 and c = 15.11 Å. The values along them are very unsure: the length of our pulls alone can part two equivalent directions by 10 × 10⁻⁶/K, as it did when hcp Zr was treated as orthorhombic. It leaves out electrons, spins, defects, melting and other changes of phase, and any anharmonicity beyond the modes' shift with strain.", "At 300 K the mean linear coefficient is 7.6 × 10⁻⁶/K: 12.6 across c and −2.3 along c. The mean coefficient is 4.9 at 100 K, 6.8 at 200 K, 8.0 at 400 K, 8.2 at 500 K, 8.4 at 700 K, 8.5 at 1000 K and 8.5 at 1300 K, and averages 8.2 from 300 to 1000 K. The modes and the stiffness are kept as at 0 K, so a real crystal's coefficient usually rises further when hot.", "At 300 K the coefficient is the mean Grüneisen parameter, 1.28, times the heat capacity, 1.93 J/(K cm³), over three times the bulk modulus, 108.0 GPa by Reuss's bound, all at the volume that zero-point motion gives at 0 K. The first two multiply to the thermal pressure coefficient, by which the pressure rises at fixed volume: 2.46 MPa/K.", "The lowest third of the modes, at 93 cm⁻¹ on average and with 72% of their kinetic energy on In, have a Grüneisen parameter of 1.52, and add 3.4 × 10⁻⁶/K to the mean coefficient. For the middle third (187 cm⁻¹, 96% on Zr) those are 1.22 and 2.6, and for the highest (456 cm⁻¹, 73% on C) 1.00 and 1.6.", "If the cell were held, the thermal pressure would grow by 3.52 across c and 0.72 along c, in MPa/K. The compliances that turn that into strain, at the volume of 0 K, are S₁₁ + S₁₂ = 3.74, S₁₃ = −0.86 and S₃₃ = 5.22 per TPa.", "Zero-point motion changes the static crystal's volume by +0.40%, and warming to 300 K by a further +0.47%. That takes the bulk modulus from the static crystal's 109.3 GPa to 106.4. The heat capacity at 300 K is 21.6 J/(K·mol of atoms) at constant volume, and 21.7 at constant pressure."], "on_the_method": {"caveats": ["The phonons are on a dense mesh, with the crystal pulled and pushed a little. The axes are those of its cell in P6_3/mmc, with a = 3.37 and c = 15.11 Å. The values along them are very unsure: the length of our pulls alone can part two equivalent directions by 10 × 10⁻⁶/K, as it did when hcp Zr was treated as orthorhombic. It leaves out electrons, spins, defects, melting and other changes of phase, and any anharmonicity beyond the modes' shift with strain."]}}, "run_times": {"this_calculation": ["The learned potential PET-OMat, relaxation (8 atoms): 11 s on 4 vCPUs (AMD EPYC).", "The learned potential PET-OMat, relaxation, and quasi-harmonic phonons in supercells (8-atom unit cell): 2.1 min on 4 vCPUs (AMD EPYC).", "Together these used 9.3 vCPU-minutes."]}}